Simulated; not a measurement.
{"series": "Core levels after adsorption of RuO4 on the close-packed faces of bare metals", "what_changes": "the metal", "about": "These values are gathered from the members' own records, and the series may have further members that aren't given here. A pair of members is compared in the methods that have both. The methods disagree on it if two put it in opposite orders, each by more than any stated margin, and it's otherwise too close to tell if one is within that margin. Signs are counted likewise. A percentage is null where the mean size is within the margin. Agreement between methods doesn't show that they're right.", "quantities": [{"quantity": "Ru 3d5/2 binding energy from the Fermi level, in eV", "methods_and_checks": ["Plane-wave PAW DFT in VASP 6.6.1, as the difference of total energies with and without a core hole, corrected on a surface for the hole's periodic images. Each functional takes the same structure, which r²SCAN+rVV10 in our DFT code relaxed, mostly from a learned potential's proposal. Each element's binding energies are tied to one measured line, so the functionals' agreement on their size shows little, and it's their changes between members that test them. The runs have a frozen core, and on our test molecules r²SCAN's 2p shifts of Al, Si, P and S were on average 6 to 7% larger than all-electron PySCF's, by up to 0.6 eV, and some metals' were off by as large a share or more. A small shift whose initial- and final-state parts nearly cancel can be off by a larger one. A member with unlike atoms of an element gives the sort that its note names. Unless the quantity names an element, that atom can be of another element from one member to the next, as the one that binds comes first. Outside metals each face has its own zero, its vacuum level, so a change of binding energy between faces includes that of their potentials, and spectra wouldn't show it as it stands. Members can differ in their site and coverage, and their own records have the known errors."], "members": [{"member": "bare Al(111)", "note": "3d5/2 of Ru in RuO4, bonded to 4 O; its sort is unchecked against measurements", "r²SCAN": 282.0, "RPBE": 281.83, "PBEsol": 281.78}, {"member": "bare Cu(111)", "note": "3d5/2 of Ru in RuO4, bonded to 4 O, and to Cu of the surface; its sort is unchecked against measurements", "r²SCAN": 281.62, "RPBE": 281.43, "PBEsol": 281.39}, {"member": "bare Mo(110)", "note": "3d5/2 of Ru in RuO4, bonded to 4 O; its own record has a doubt; its sort is unchecked against measurements", "r²SCAN": 281.05, "RPBE": 280.78, "PBEsol": 280.74}, {"member": "bare Ru(0001)", "note": "3d5/2 of Ru in RuO4, bonded to 4 O, and to Ru of the surface; its own record has a doubt; its sort is unchecked against measurements", "r²SCAN": 281.36, "RPBE": 281.19, "PBEsol": 281.17}, {"member": "bare Rh(111)", "note": "3d5/2 of Ru in RuO4, bonded to 4 O, and to Rh of the surface; its own record has a doubt; its sort is unchecked against measurements", "r²SCAN": 281.8, "RPBE": 281.59, "PBEsol": 281.55}, {"member": "bare Pd(111)", "note": "3d5/2 of Ru in RuO4, bonded to 4 O; its sort is unchecked against measurements", "r²SCAN": 283.0, "RPBE": 282.8, "PBEsol": 282.76}, {"member": "bare W(110)", "note": "3d5/2 of Ru in RuO4, bonded to 4 O; its own record has a doubt; its sort is unchecked against measurements", "r²SCAN": 279.99, "RPBE": 279.93, "PBEsol": 279.92}, {"member": "bare Ir(111)", "note": "3d5/2 of Ru in RuO4, bonded to 4 O, and to Ir of the surface; its sort is unchecked against measurements", "r²SCAN": 282.32, "RPBE": 282.11, "PBEsol": 282.07}, {"member": "bare Pt(111)", "note": "3d5/2 of Ru in RuO4, bonded to 4 O; its sort is unchecked against measurements", "r²SCAN": 282.82, "RPBE": 282.64, "PBEsol": 282.61}], "agreement": {"margin": 0.1, "all methods": {"on_each_member's_sign": {"agree": 9, "disagree": 0}, "on_each_pair's_order": {"agree": 36, "disagree": 0}}, "RPBE against r²SCAN": {"on_each_member's_sign": {"agree": 9, "disagree": 0}, "on_each_pair's_order": {"agree": 36, "disagree": 0}, "mean_difference": -0.184, "mean_absolute_difference_as_percent_of_the_mean_size": 0.1, "mean_absolute_difference_in_changes_between_members_as_percent_of_their_mean_size": 5.4}, "PBEsol against r²SCAN": {"on_each_member's_sign": {"agree": 9, "disagree": 0}, "on_each_pair's_order": {"agree": 36, "disagree": 0}, "mean_difference": -0.219, "mean_absolute_difference_as_percent_of_the_mean_size": 0.1, "mean_absolute_difference_in_changes_between_members_as_percent_of_their_mean_size": 6.3}}}, {"quantity": "shift from free RuO4's Ru bonded to 4 O, in eV", "methods_and_checks": ["Plane-wave PAW DFT in VASP 6.6.1, as the difference of total energies with and without a core hole, corrected on a surface for the hole's periodic images. Each functional takes the same structure, which r²SCAN+rVV10 in our DFT code relaxed, mostly from a learned potential's proposal. Each element's binding energies are tied to one measured line, so the functionals' agreement on their size shows little, and it's their changes between members that test them. The runs have a frozen core, and on our test molecules r²SCAN's 2p shifts of Al, Si, P and S were on average 6 to 7% larger than all-electron PySCF's, by up to 0.6 eV, and some metals' were off by as large a share or more. A small shift whose initial- and final-state parts nearly cancel can be off by a larger one. A member with unlike atoms of an element gives the sort that its note names. Unless the quantity names an element, that atom can be of another element from one member to the next, as the one that binds comes first. Outside metals each face has its own zero, its vacuum level, so a change of binding energy between faces includes that of their potentials, and spectra wouldn't show it as it stands. Members can differ in their site and coverage, and their own records have the known errors."], "members": [{"member": "bare Al(111)", "note": "3d5/2 of Ru in RuO4, bonded to 4 O; counted from free RuO4's Ru bonded to 4 O; its sort is unchecked against measurements", "r²SCAN": -9.59, "RPBE": -9.09, "PBEsol": -8.97}, {"member": "bare Cu(111)", "note": "3d5/2 of Ru in RuO4, bonded to 4 O, and to Cu of the surface; counted from free RuO4's Ru bonded to 4 O; its sort is unchecked against measurements", "r²SCAN": -9.18, "RPBE": -8.84, "PBEsol": -8.53}, {"member": "bare Mo(110)", "note": "3d5/2 of Ru in RuO4, bonded to 4 O; counted from free RuO4's Ru bonded to 4 O; its own record has a doubt; its sort is unchecked against measurements", "r²SCAN": -9.97, "RPBE": -9.65, "PBEsol": -9.37}, {"member": "bare Ru(0001)", "note": "3d5/2 of Ru in RuO4, bonded to 4 O, and to Ru of the surface; counted from free RuO4's Ru bonded to 4 O; its own record has a doubt; its sort is unchecked against measurements", "r²SCAN": -9.24, "RPBE": -8.82, "PBEsol": -8.5}, {"member": "bare Rh(111)", "note": "3d5/2 of Ru in RuO4, bonded to 4 O, and to Rh of the surface; counted from free RuO4's Ru bonded to 4 O; its own record has a doubt; its sort is unchecked against measurements", "r²SCAN": -8.71, "RPBE": -8.32, "PBEsol": -8.01}, {"member": "bare Pd(111)", "note": "3d5/2 of Ru in RuO4, bonded to 4 O; counted from free RuO4's Ru bonded to 4 O; its sort is unchecked against measurements", "r²SCAN": -7.37, "RPBE": -7.0, "PBEsol": -6.68}, {"member": "bare W(110)", "note": "3d5/2 of Ru in RuO4, bonded to 4 O; counted from free RuO4's Ru bonded to 4 O; its own record has a doubt; its sort is unchecked against measurements", "r²SCAN": -10.75, "RPBE": -10.27, "PBEsol": -10.0}, {"member": "bare Ir(111)", "note": "3d5/2 of Ru in RuO4, bonded to 4 O, and to Ir of the surface; counted from free RuO4's Ru bonded to 4 O; its sort is unchecked against measurements", "r²SCAN": -7.77, "RPBE": -7.42, "PBEsol": -7.13}, {"member": "bare Pt(111)", "note": "3d5/2 of Ru in RuO4, bonded to 4 O; counted from free RuO4's Ru bonded to 4 O; its sort is unchecked against measurements", "r²SCAN": -7.04, "RPBE": -6.71, "PBEsol": -6.4}], "agreement": {"margin": 0.1, "all methods": {"on_each_member's_sign": {"agree": 9, "disagree": 0}, "on_each_pair's_order": {"agree": 35, "disagree": 0, "too_close_to_tell": 1}}, "RPBE against r²SCAN": {"on_each_member's_sign": {"agree": 9, "disagree": 0}, "on_each_pair's_order": {"agree": 35, "disagree": 0, "too_close_to_tell": 1}, "mean_difference": 0.389, "mean_absolute_difference_as_percent_of_the_mean_size": 4.4, "mean_absolute_difference_in_changes_between_members_as_percent_of_their_mean_size": 5.1}, "PBEsol against r²SCAN": {"on_each_member's_sign": {"agree": 9, "disagree": 0}, "on_each_pair's_order": {"agree": 35, "disagree": 0, "too_close_to_tell": 1}, "mean_difference": 0.67, "mean_absolute_difference_as_percent_of_the_mean_size": 7.6, "mean_absolute_difference_in_changes_between_members_as_percent_of_their_mean_size": 4.2}}}, {"quantity": "O 1s binding energy from the Fermi level, in eV", "methods_and_checks": ["Plane-wave PAW DFT in VASP 6.6.1, as the difference of total energies with and without a core hole, corrected on a surface for the hole's periodic images. Each functional takes the same structure, which r²SCAN+rVV10 in our DFT code relaxed, mostly from a learned potential's proposal. Each element's binding energies are tied to one measured line, so the functionals' agreement on their size shows little, and it's their changes between members that test them. The runs have a frozen core, and on our test molecules r²SCAN's 2p shifts of Al, Si, P and S were on average 6 to 7% larger than all-electron PySCF's, by up to 0.6 eV, and some metals' were off by as large a share or more. A small shift whose initial- and final-state parts nearly cancel can be off by a larger one. A member with unlike atoms of an element gives the sort that its note names. Unless the quantity names an element, that atom can be of another element from one member to the next, as the one that binds comes first. Outside metals each face has its own zero, its vacuum level, so a change of binding energy between faces includes that of their potentials, and spectra wouldn't show it as it stands. Members can differ in their site and coverage, and their own records have the known errors."], "members": [{"member": "bare Al(111)", "note": "1s of O in RuO4, bonded to Ru, and to Al of the surface; its sort is unchecked against measurements", "r²SCAN": 529.37, "RPBE": 529.49, "PBEsol": 529.74}, {"member": "bare Cu(111)", "note": "1s of O in RuO4, bonded to Ru, and to 3 Cu of the surface; its sort is unchecked against measurements", "r²SCAN": 529.66, "RPBE": 529.79, "PBEsol": 530.04}, {"member": "bare Mo(110)", "note": "1s of O in RuO4, bonded to Ru, and to 3 Mo of the surface; its own record has a doubt; its sort is unchecked against measurements", "r²SCAN": 530.86, "RPBE": 530.92, "PBEsol": 531.17}, {"member": "bare Ru(0001)", "note": "1s of O in RuO4, bonded to Ru, and to 3 Ru of the surface; its own record has a doubt; its sort is unchecked against measurements", "r²SCAN": 530.39, "RPBE": 530.49, "PBEsol": 530.74}, {"member": "bare Rh(111)", "note": "1s of O in RuO4, bonded to Ru, and to 3 Rh of the surface; its own record has a doubt; its sort is unchecked against measurements", "r²SCAN": 529.69, "RPBE": 529.82, "PBEsol": 530.06}, {"member": "bare Pd(111)", "note": "1s of O in RuO4, bonded to Ru, and to Pd of the surface; its sort is unchecked against measurements", "r²SCAN": 529.55, "RPBE": 529.66, "PBEsol": 529.87}, {"member": "bare W(110)", "note": "1s of O in RuO4, bonded to Ru, and to W of the surface; its own record has a doubt; its sort is unchecked against measurements", "r²SCAN": 529.31, "RPBE": 529.39, "PBEsol": 529.59}, {"member": "bare Ir(111)", "note": "1s of O in RuO4, bonded to Ru, and to Ir of the surface; its sort is unchecked against measurements", "r²SCAN": 529.02, "RPBE": 529.2, "PBEsol": 529.42}, {"member": "bare Pt(111)", "note": "1s of O in RuO4, bonded to Ru, and to Pt of the surface; its sort is unchecked against measurements", "r²SCAN": 529.66, "RPBE": 529.79, "PBEsol": 530.0}], "agreement": {"margin": 0.1, "all methods": {"on_each_member's_sign": {"agree": 9, "disagree": 0}, "on_each_pair's_order": {"agree": 32, "disagree": 0, "too_close_to_tell": 4}}, "RPBE against r²SCAN": {"on_each_member's_sign": {"agree": 9, "disagree": 0}, "on_each_pair's_order": {"agree": 32, "disagree": 0, "too_close_to_tell": 4}, "mean_difference": 0.116, "mean_absolute_difference_as_percent_of_the_mean_size": 0.0, "mean_absolute_difference_in_changes_between_members_as_percent_of_their_mean_size": 6.3}, "PBEsol against r²SCAN": {"on_each_member's_sign": {"agree": 9, "disagree": 0}, "on_each_pair's_order": {"agree": 32, "disagree": 0, "too_close_to_tell": 4}, "mean_difference": 0.347, "mean_absolute_difference_as_percent_of_the_mean_size": 0.1, "mean_absolute_difference_in_changes_between_members_as_percent_of_their_mean_size": 7.2}}}, {"quantity": "shift from free RuO4's O bonded to Ru, in eV", "methods_and_checks": ["Plane-wave PAW DFT in VASP 6.6.1, as the difference of total energies with and without a core hole, corrected on a surface for the hole's periodic images. Each functional takes the same structure, which r²SCAN+rVV10 in our DFT code relaxed, mostly from a learned potential's proposal. Each element's binding energies are tied to one measured line, so the functionals' agreement on their size shows little, and it's their changes between members that test them. The runs have a frozen core, and on our test molecules r²SCAN's 2p shifts of Al, Si, P and S were on average 6 to 7% larger than all-electron PySCF's, by up to 0.6 eV, and some metals' were off by as large a share or more. A small shift whose initial- and final-state parts nearly cancel can be off by a larger one. A member with unlike atoms of an element gives the sort that its note names. Unless the quantity names an element, that atom can be of another element from one member to the next, as the one that binds comes first. Outside metals each face has its own zero, its vacuum level, so a change of binding energy between faces includes that of their potentials, and spectra wouldn't show it as it stands. Members can differ in their site and coverage, and their own records have the known errors."], "members": [{"member": "bare Al(111)", "note": "1s of O in RuO4, bonded to Ru, and to Al of the surface; counted from free RuO4's O bonded to Ru; its sort is unchecked against measurements", "r²SCAN": -5.88, "RPBE": -5.7, "PBEsol": -5.58}, {"member": "bare Cu(111)", "note": "1s of O in RuO4, bonded to Ru, and to 3 Cu of the surface; counted from free RuO4's O bonded to Ru; its sort is unchecked against measurements", "r²SCAN": -4.81, "RPBE": -4.75, "PBEsol": -4.45}, {"member": "bare Mo(110)", "note": "1s of O in RuO4, bonded to Ru, and to 3 Mo of the surface; counted from free RuO4's O bonded to Ru; its own record has a doubt; its sort is unchecked against measurements", "r²SCAN": -3.82, "RPBE": -3.79, "PBEsol": -3.51}, {"member": "bare Ru(0001)", "note": "1s of O in RuO4, bonded to Ru, and to 3 Ru of the surface; counted from free RuO4's O bonded to Ru; its own record has a doubt; its sort is unchecked against measurements", "r²SCAN": -3.87, "RPBE": -3.79, "PBEsol": -3.49}, {"member": "bare Rh(111)", "note": "1s of O in RuO4, bonded to Ru, and to 3 Rh of the surface; counted from free RuO4's O bonded to Ru; its own record has a doubt; its sort is unchecked against measurements", "r²SCAN": -4.48, "RPBE": -4.36, "PBEsol": -4.06}, {"member": "bare Pd(111)", "note": "1s of O in RuO4, bonded to Ru, and to Pd of the surface; counted from free RuO4's O bonded to Ru; its sort is unchecked against measurements", "r²SCAN": -4.49, "RPBE": -4.42, "PBEsol": -4.14}, {"member": "bare W(110)", "note": "1s of O in RuO4, bonded to Ru, and to W of the surface; counted from free RuO4's O bonded to Ru; its own record has a doubt; its sort is unchecked against measurements", "r²SCAN": -5.09, "RPBE": -5.08, "PBEsol": -4.91}, {"member": "bare Ir(111)", "note": "1s of O in RuO4, bonded to Ru, and to Ir of the surface; counted from free RuO4's O bonded to Ru; its sort is unchecked against measurements", "r²SCAN": -4.73, "RPBE": -4.6, "PBEsol": -4.35}, {"member": "bare Pt(111)", "note": "1s of O in RuO4, bonded to Ru, and to Pt of the surface; counted from free RuO4's O bonded to Ru; its sort is unchecked against measurements", "r²SCAN": -3.87, "RPBE": -3.83, "PBEsol": -3.58}], "agreement": {"margin": 0.1, "all methods": {"on_each_member's_sign": {"agree": 9, "disagree": 0}, "on_each_pair's_order": {"agree": 31, "disagree": 0, "too_close_to_tell": 5}}, "RPBE against r²SCAN": {"on_each_member's_sign": {"agree": 9, "disagree": 0}, "on_each_pair's_order": {"agree": 31, "disagree": 0, "too_close_to_tell": 5}, "mean_difference": 0.08, "mean_absolute_difference_as_percent_of_the_mean_size": 1.8, "mean_absolute_difference_in_changes_between_members_as_percent_of_their_mean_size": 8.3}, "PBEsol against r²SCAN": {"on_each_member's_sign": {"agree": 9, "disagree": 0}, "on_each_pair's_order": {"agree": 31, "disagree": 0, "too_close_to_tell": 5}, "mean_difference": 0.33, "mean_absolute_difference_as_percent_of_the_mean_size": 7.2, "mean_absolute_difference_in_changes_between_members_as_percent_of_their_mean_size": 10.3}}}, {"quantity": "shift from the substrate's own line, of a surface atom that the species has changed, in eV", "methods_and_checks": ["Plane-wave PAW DFT in VASP 6.6.1, as the difference of total energies with and without a core hole, corrected on a surface for the hole's periodic images. Each functional takes the same structure, which r²SCAN+rVV10 in our DFT code relaxed, mostly from a learned potential's proposal. Each element's binding energies are tied to one measured line, so the functionals' agreement on their size shows little, and it's their changes between members that test them. The runs have a frozen core, and on our test molecules r²SCAN's 2p shifts of Al, Si, P and S were on average 6 to 7% larger than all-electron PySCF's, by up to 0.6 eV, and some metals' were off by as large a share or more. A small shift whose initial- and final-state parts nearly cancel can be off by a larger one. A member with unlike atoms of an element gives the sort that its note names. Unless the quantity names an element, that atom can be of another element from one member to the next, as the one that binds comes first. Outside metals each face has its own zero, its vacuum level, so a change of binding energy between faces includes that of their potentials, and spectra wouldn't show it as it stands. Members can differ in their site and coverage, and their own records have the known errors."], "members": [{"member": "bare Al(111)", "note": "2p3/2 of surface Al bonded to 8 Al, and to O of the species; its sort is unchecked against measurements", "r²SCAN": 0.03, "RPBE": 0.09, "PBEsol": 0.09}, {"member": "bare Cu(111)", "note": "2p3/2 of surface Cu bonded to 9 Cu, and to O of the species; its sort is unchecked against measurements", "r²SCAN": -0.4, "RPBE": -0.39, "PBEsol": -0.38}, {"member": "bare Mo(110)", "note": "3d5/2 of surface Mo bonded to 10 Mo, and to O of the species; its own record has a doubt; its sort is unchecked against measurements", "r²SCAN": -0.01, "RPBE": -0.04, "PBEsol": -0.03}, {"member": "bare Ru(0001)", "note": "3d5/2 of surface Ru bonded to 9 Ru, and to 2 O of the species; its own record has a doubt; its sort is unchecked against measurements", "r²SCAN": 0.24, "RPBE": 0.23, "PBEsol": 0.23}, {"member": "bare Rh(111)", "note": "3d5/2 of surface Rh bonded to 9 Rh, and to O of the species; the mean of 1 at -0.44 and 2 at -0.01 in r²SCAN; its own record has a doubt; its sort is unchecked against measurements", "r²SCAN": -0.15, "RPBE": -0.18, "PBEsol": -0.17}, {"member": "bare Pd(111)", "note": "3d5/2 of surface Pd bonded to 9 Pd, and to O of the species; its sort is unchecked against measurements", "r²SCAN": 0.31, "RPBE": 0.26, "PBEsol": 0.25}, {"member": "bare W(110)", "note": "4f7/2 of surface W bonded to 10 W, and to O of the species; its own record has a doubt; its sort is unchecked against measurements", "r²SCAN": 0.09, "RPBE": 0.07, "PBEsol": 0.06}, {"member": "bare Ir(111)", "note": "4f7/2 of surface Ir bonded to 9 Ir, and to O of the species; its sort is unchecked against measurements", "r²SCAN": 0.18, "RPBE": 0.17, "PBEsol": 0.18}, {"member": "bare Pt(111)", "note": "4f7/2 of surface Pt bonded to 9 Pt, and to O of the species; its sort is unchecked against measurements", "r²SCAN": 0.3, "RPBE": 0.25, "PBEsol": 0.25}], "agreement": {"margin": 0.1, "all methods": {"on_each_member's_sign": {"agree": 6, "disagree": 0, "too_close_to_tell": 3}, "on_each_pair's_order": {"agree": 25, "disagree": 0, "too_close_to_tell": 11}}, "RPBE against r²SCAN": {"on_each_member's_sign": {"agree": 6, "disagree": 0, "too_close_to_tell": 3}, "on_each_pair's_order": {"agree": 25, "disagree": 0, "too_close_to_tell": 11}, "mean_difference": -0.0144, "mean_absolute_difference_as_percent_of_the_mean_size": 15.8, "mean_absolute_difference_in_changes_between_members_as_percent_of_their_mean_size": 14.0}, "PBEsol against r²SCAN": {"on_each_member's_sign": {"agree": 6, "disagree": 0, "too_close_to_tell": 3}, "on_each_pair's_order": {"agree": 25, "disagree": 0, "too_close_to_tell": 11}, "mean_difference": -0.0122, "mean_absolute_difference_as_percent_of_the_mean_size": 15.8, "mean_absolute_difference_in_changes_between_members_as_percent_of_their_mean_size": 15.7}}}]}